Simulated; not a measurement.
{"material": "amorphous Si₃N₄ on GaN", "family": "amorphous insulators on GaN and silicon carbide", "design": {"channel": "GaN", "host": "Si", "guest": null, "share": 0.4, "nitrogen": 1}, "what": "one periodic stack of amorphous Si₃N₄ and GaN(0001), with two interfaces", "formula": "Ga120H18N206Si60", "method": "Quenched from the melt with the learned potential PET-MAD, and partly relaxed in r²SCAN with the channel's inner planes held. The barriers use this stack's line-up, HSE06 edges for the channel, and dielectric-dependent PBE0 edges for the vibrating glass. The channel is two mirrored halves, whose backs are capped with hydrogen and face each other across a gap.", "check_against_measurements": {"summary": "Barriers for holes were compared with 18 photoemission values from three groups, mostly of simple oxides on GaN. A change of insulator within one group's values was 0.63 eV off, against 1.03 eV for predicting no change, but among the metal oxides alone it was hardly better than predicting no change. Barriers for electrons failed the same check (1.6 eV off, no better than no change), and oxynitrides, the interface's own dipole and the other properties are unchecked.", "properties": {"barrier for holes": {"bar": "missed, with an error in a change of 0.63 eV, where 0.5 was allowed and predicting no change gives 1.03", "least_change_taken_as_resolved": "0.65 eV"}}, "failed": {"barrier for electrons": "an error in a change of 1.63 eV, against a bar of 0.50 and 1.60 for predicting no change"}}, "known_limit": "Against 12 measured cases on GaN and SiC, ten of this method's conduction edges were within about 0.8 eV, as often high as low. MgO's was about 3 eV too low, and that of an oxide of Al and Ti 1.5 eV too high. So a change in the barrier for electrons between insulators was no better than predicting none.", "caveats": ["By our own rule, a cell is partly crystallised if its cations' strongest Bragg peak is over half a perfect crystal's. Glassy ones have 0.15 to 0.4 of it, and some lie between.", "The hybrid's gaps of these glasses can miss those of real films by about 2 eV either way. Silica's is 9.9 eV against a measured 8.9 (Afanas'ev and Stesmans, 2000), and MgO's barriers on GaN are 2.3 eV for holes and 0.1 for electrons, against a measured 1.2 and 2.8 (Supardan and colleagues, 2019)."], "against_photoemission": "In this design's mean, the barrier for holes is 0.41 eV above one group's measured value.", "quench_ps": 13.8, "partly_crystallised": false, "strongest_bragg_peak_of_the_cations": 0.182, "barriers_ev": {"electrons": 0.949, "holes": 0.551}, "r2scan_gap_at_one_k_point_ev": 0.059, "largest_force_left_ev_angstrom": 0.059, "structure_from_learned_potential": {"lattice_angstrom": [[9.567, 5.524, 0.0], [-9.567, 5.524, 0.0], [0.0, 0.0, 47.293]], "sites_fractional": [["Ga", 0.9973, 0.508, 0.5975], ["Ga", 0.1712, 0.844, 0.5938], ["Ga", 0.0042, 0.0078, 0.5927], ["Ga", 0.1691, 0.3442, 0.5913], ["Ga", 0.3321, 0.6788, 0.5978], ["Ga", 0.3376, 0.1773, 0.592], ["Ga", 0.4943, 0.5052, 0.5891], ["Ga", 0.6683, 0.8384, 0.5957], ["Ga", 0.5057, 0.0158, 0.5935], ["Ga", 0.67, 0.347, 0.5926], ["Ga", 0.8332, 0.6814, 0.5936], ["Ga", 0.8384, 0.1747, 0.5925], ["N", 0.1648, 0.6727, 0.5817], ["N", 0.3373, 0.0102, 0.5792], ["N", 0.1712, 0.1776, 0.5789], ["N", 0.3298, 0.5145, 0.5793], ["N", 0.4993, 0.8414, 0.5821], ["N", 0.5008, 0.3387, 0.5774], ["N", 0.6636, 0.6744, 0.5784], ["N", 0.8353, 0.0038, 0.5793], ["N", 0.6747, 0.1808, 0.5789], ["N", 0.8384, 0.5135, 0.5809], ["N", 0.0037, 0.8415, 0.5798], ["N", 0.0019, 0.3454, 0.5803], ["Ga", 0.1664, 0.6667, 0.5398], ["Ga", 0.3341, 0.0011, 0.5383], ["Ga", 0.1673, 0.1677, 0.5379], ["Ga", 0.3325, 0.5027, 0.5381], ["Ga", 0.4997, 0.8334, 0.5399], ["Ga", 0.5002, 0.3331, 0.5372], ["Ga", 0.6671, 0.6687, 0.538], ["Ga", 0.833, 0.9995, 0.5385], ["Ga", 0.6677, 0.1684, 0.5382], ["Ga", 0.8349, 0.5019, 0.5392], ["Ga", 0.0005, 0.8341, 0.5385], ["Ga", 0.9996, 0.3353, 0.5387], ["N", 0.0, 0.5, 0.5248], ["N", 0.1667, 0.8333, 0.5248], ["N", 0.0, 0.0, 0.5248], ["N", 0.1667, 0.3333, 0.5248], ["N", 0.3333, 0.6667, 0.5248], ["N", 0.3333, 0.1667, 0.5248], ["N", 0.5, 0.5, 0.5248], ["N", 0.6667, 0.8333, 0.5248], ["N", 0.5, 0.0, 0.5248], ["N", 0.6667, 0.3333, 0.5248], ["N", 0.8333, 0.6667, 0.5248], ["N", 0.8333, 0.1667, 0.5248], ["Ga", 0.0, 0.5, 0.4834], ["Ga", 0.1667, 0.8333, 0.4834], ["Ga", 0.0, 0.0, 0.4834], ["Ga", 0.1667, 0.3333, 0.4834], ["Ga", 0.3333, 0.6667, 0.4834], ["Ga", 0.3333, 0.1667, 0.4834], ["Ga", 0.5, 0.5, 0.4834], ["Ga", 0.6667, 0.8333, 0.4834], ["Ga", 0.5, 0.0, 0.4834], ["Ga", 0.6667, 0.3333, 0.4834], ["Ga", 0.8333, 0.6667, 0.4834], ["Ga", 0.8333, 0.1667, 0.4834], ["N", 0.1667, 0.6667, 0.4699], ["N", 0.3333, 1.0, 0.4699], ["N", 0.1667, 0.1667, 0.4699], ["N", 0.3333, 0.5, 0.4699], ["N", 0.5, 0.8333, 0.4699], ["N", 0.5, 0.3333, 0.4699], ["N", 0.6667, 0.6667, 0.4699], ["N", 0.8333, 1.0, 0.4699], ["N", 0.6667, 0.1667, 0.4699], ["N", 0.8333, 0.5, 0.4699], ["N", 0.0, 0.8333, 0.4699], ["N", 1.0, 0.3333, 0.4699], ["Ga", 0.1667, 0.6667, 0.4285], ["Ga", 0.3333, 1.0, 0.4285], ["Ga", 0.1667, 0.1667, 0.4285], ["Ga", 0.3333, 0.5, 0.4285], ["Ga", 0.5, 0.8333, 0.4285], ["Ga", 0.5, 0.3333, 0.4285], ["Ga", 0.6667, 0.6667, 0.4285], ["Ga", 0.8333, 1.0, 0.4285], ["Ga", 0.6667, 0.1667, 0.4285], ["Ga", 0.8333, 0.5, 0.4285], ["Ga", 0.0, 0.8333, 0.4285], ["Ga", 1.0, 0.3333, 0.4285], ["N", 0.0, 0.5, 0.415], ["N", 0.1667, 0.8333, 0.415], ["N", 0.0, 0.0, 0.415], ["N", 0.1667, 0.3333, 0.415], ["N", 0.3333, 0.6667, 0.415], ["N", 0.3333, 0.1667, 0.415], ["N", 0.5, 0.5, 0.415], ["N", 0.6667, 0.8333, 0.415], ["N", 0.5, 0.0, 0.415], ["N", 0.6667, 0.3333, 0.415], ["N", 0.8333, 0.6667, 0.415], ["N", 0.8333, 0.1667, 0.415], ["Ga", 0.0, 0.5, 0.3736], ["Ga", 0.1667, 0.8333, 0.3736], ["Ga", 0.0, 0.0, 0.3736], ["Ga", 0.1667, 0.3333, 0.3736], ["Ga", 0.3333, 0.6667, 0.3736], ["Ga", 0.3333, 0.1667, 0.3736], ["Ga", 0.5, 0.5, 0.3736], ["Ga", 0.6667, 0.8333, 0.3736], ["Ga", 0.5, 0.0, 0.3736], ["Ga", 0.6667, 0.3333, 0.3736], ["Ga", 0.8333, 0.6667, 0.3736], ["Ga", 0.8333, 0.1667, 0.3736], ["N", 0.1667, 0.6667, 0.3601], ["N", 0.3333, 1.0, 0.3601], ["N", 0.1667, 0.1667, 0.3601], ["N", 0.3333, 0.5, 0.3601], ["N", 0.5, 0.8333, 0.3601], ["N", 0.5, 0.3333, 0.3601], ["N", 0.6667, 0.6667, 0.3601], ["N", 0.8333, 1.0, 0.3601], ["N", 0.6667, 0.1667, 0.3601], ["N", 0.8333, 0.5, 0.3601], ["N", 0.0, 0.8333, 0.3601], ["N", 1.0, 0.3333, 0.3601], ["H", 0.3333, 1.0, 0.3385], ["H", 0.1667, 0.1667, 0.3385], ["H", 0.3333, 0.5, 0.3385], ["H", 0.5, 0.8333, 0.3385], ["H", 0.6667, 0.6667, 0.3385], ["H", 0.6667, 0.1667, 0.3385], ["H", 0.8333, 0.5, 0.3385], ["H", 0.0, 0.8333, 0.3385], ["H", 1.0, 0.3333, 0.3385], ["Ga", 0.9981, 0.4954, 0.9993], ["Ga", 0.1673, 0.8326, 0.0016], ["Ga", 0.9921, 0.999, 0.9979], ["Ga", 0.1632, 0.3312, 0.9991], ["Ga", 0.3328, 0.6611, 0.0003], ["Ga", 0.3346, 0.1679, 0.9988], ["Ga", 0.5059, 0.4911, 0.9971], ["Ga", 0.6646, 0.8157, 0.0007], ["Ga", 0.4937, 0.9928, 0.9991], ["Ga", 0.6641, 0.3217, 0.9972], ["Ga", 0.8372, 0.6617, 0.0019], ["Ga", 0.8183, 0.1486, 0.9983], ["N", 0.1657, 0.6637, 0.0149], ["N", 0.3329, 0.9997, 0.0138], ["N", 0.1643, 0.1637, 0.0123], ["N", 0.3367, 0.4942, 0.0124], ["N", 0.5001, 0.829, 0.0128], ["N", 0.5008, 0.327, 0.0136], ["N", 0.6649, 0.6525, 0.0153], ["N", 0.8263, 0.9905, 0.0146], ["N", 0.6593, 0.1573, 0.0139], ["N", 0.8293, 0.4884, 0.0135], ["N", 0.001, 0.8368, 0.0137], ["N", 0.9899, 0.3225, 0.0125], ["Ga", 0.1664, 0.6661, 0.0552], ["Ga", 0.334, 0.0008, 0.0548], ["Ga", 0.1663, 0.166, 0.0539], ["Ga", 0.3347, 0.499, 0.054], ["Ga", 0.5004, 0.8334, 0.0543], ["Ga", 0.5009, 0.3332, 0.0542], ["Ga", 0.6658, 0.6644, 0.0553], ["Ga", 0.8328, 0.9993, 0.0548], ["Ga", 0.6661, 0.1661, 0.0544], ["Ga", 0.8323, 0.4973, 0.0544], ["Ga", 0.0002, 0.8348, 0.0547], ["Ga", 0.998, 0.3315, 0.0539], ["N", 0.0, 0.5, 0.0685], ["N", 0.1667, 0.8333, 0.0685], ["N", 0.0, 0.0, 0.0685], ["N", 0.1667, 0.3333, 0.0685], ["N", 0.3333, 0.6667, 0.0685], ["N", 0.3333, 0.1667, 0.0685], ["N", 0.5, 0.5, 0.0685], ["N", 0.6667, 0.8333, 0.0685], ["N", 0.5, 0.0, 0.0685], ["N", 0.6667, 0.3333, 0.0685], ["N", 0.8333, 0.6667, 0.0685], ["N", 0.8333, 0.1667, 0.0685], ["Ga", 0.0, 0.5, 0.1098], ["Ga", 0.1667, 0.8333, 0.1098], ["Ga", 0.0, 0.0, 0.1098], ["Ga", 0.1667, 0.3333, 0.1098], ["Ga", 0.3333, 0.6667, 0.1098], ["Ga", 0.3333, 0.1667, 0.1098], ["Ga", 0.5, 0.5, 0.1098], ["Ga", 0.6667, 0.8333, 0.1098], ["Ga", 0.5, 0.0, 0.1098], ["Ga", 0.6667, 0.3333, 0.1098], ["Ga", 0.8333, 0.6667, 0.1098], ["Ga", 0.8333, 0.1667, 0.1098], ["N", 0.1667, 0.6667, 0.1234], ["N", 0.3333, 1.0, 0.1234], ["N", 0.1667, 0.1667, 0.1234], ["N", 0.3333, 0.5, 0.1234], ["N", 0.5, 0.8333, 0.1234], ["N", 0.5, 0.3333, 0.1234], ["N", 0.6667, 0.6667, 0.1234], ["N", 0.8333, 1.0, 0.1234], ["N", 0.6667, 0.1667, 0.1234], ["N", 0.8333, 0.5, 0.1234], ["N", 0.0, 0.8333, 0.1234], ["N", 1.0, 0.3333, 0.1234], ["Ga", 0.1667, 0.6667, 0.1648], ["Ga", 0.3333, 1.0, 0.1648], ["Ga", 0.1667, 0.1667, 0.1648], ["Ga", 0.3333, 0.5, 0.1648], ["Ga", 0.5, 0.8333, 0.1648], ["Ga", 0.5, 0.3333, 0.1648], ["Ga", 0.6667, 0.6667, 0.1648], ["Ga", 0.8333, 1.0, 0.1648], ["Ga", 0.6667, 0.1667, 0.1648], ["Ga", 0.8333, 0.5, 0.1648], ["Ga", 0.0, 0.8333, 0.1648], ["Ga", 1.0, 0.3333, 0.1648], ["N", 0.0, 0.5, 0.1783], ["N", 0.1667, 0.8333, 0.1783], ["N", 0.0, 0.0, 0.1783], ["N", 0.1667, 0.3333, 0.1783], ["N", 0.3333, 0.6667, 0.1783], ["N", 0.3333, 0.1667, 0.1783], ["N", 0.5, 0.5, 0.1783], ["N", 0.6667, 0.8333, 0.1783], ["N", 0.5, 0.0, 0.1783], ["N", 0.6667, 0.3333, 0.1783], ["N", 0.8333, 0.6667, 0.1783], ["N", 0.8333, 0.1667, 0.1783], ["Ga", 0.0, 0.5, 0.2197], ["Ga", 0.1667, 0.8333, 0.2197], ["Ga", 0.0, 0.0, 0.2197], ["Ga", 0.1667, 0.3333, 0.2197], ["Ga", 0.3333, 0.6667, 0.2197], ["Ga", 0.3333, 0.1667, 0.2197], ["Ga", 0.5, 0.5, 0.2197], ["Ga", 0.6667, 0.8333, 0.2197], ["Ga", 0.5, 0.0, 0.2197], ["Ga", 0.6667, 0.3333, 0.2197], ["Ga", 0.8333, 0.6667, 0.2197], ["Ga", 0.8333, 0.1667, 0.2197], ["N", 0.1667, 0.6667, 0.2332], ["N", 0.3333, 1.0, 0.2332], ["N", 0.1667, 0.1667, 0.2332], ["N", 0.3333, 0.5, 0.2332], ["N", 0.5, 0.8333, 0.2332], ["N", 0.5, 0.3333, 0.2332], ["N", 0.6667, 0.6667, 0.2332], ["N", 0.8333, 1.0, 0.2332], ["N", 0.6667, 0.1667, 0.2332], ["N", 0.8333, 0.5, 0.2332], ["N", 0.0, 0.8333, 0.2332], ["N", 1.0, 0.3333, 0.2332], ["H", 0.3333, 1.0, 0.2548], ["H", 0.1667, 0.1667, 0.2548], ["H", 0.3333, 0.5, 0.2548], ["H", 0.5, 0.8333, 0.2548], ["H", 0.6667, 0.6667, 0.2548], ["H", 0.6667, 0.1667, 0.2548], ["H", 0.8333, 0.5, 0.2548], ["H", 0.0, 0.8333, 0.2548], ["H", 1.0, 0.3333, 0.2548], ["N", 0.9724, 0.6789, 0.7783], ["N", 0.9318, 0.8852, 0.8962], ["N", 0.3438, 0.1826, 0.6371], ["Si", 0.7583, 0.6703, 0.8459], ["Si", 0.7376, 0.7685, 0.6566], ["N", 0.535, 0.3111, 0.9069], ["Si", 0.3188, 0.2111, 0.7946], ["N", 0.0355, 0.2006, 0.8248], ["N", 0.3411, 0.9056, 0.685], ["Si", 0.1405, 0.5195, 0.7799], ["N", 0.0995, 0.7091, 0.681], ["N", 0.8254, 0.4592, 0.6888], ["N", 0.2197, 0.1718, 0.7644], ["N", 0.1606, 0.886, 0.7395], ["N", 0.7263, 0.1462, 0.7686], ["N", 0.7473, 0.7135, 0.7489], ["N", 0.5978, 0.5047, 0.8423], ["Si", 0.964, 0.5522, 0.6701], ["Si", 0.5242, 0.7175, 0.8587], ["Si", 0.2579, 0.5431, 0.8802], ["Si", 0.0934, 0.0012, 0.7532], ["Si", 0.1602, 0.2886, 0.7594], ["N", 0.0248, 0.6859, 0.9133], ["N", 0.6324, 0.1077, 0.9067], ["N", 0.3146, 0.3303, 0.816], ["N", 0.1628, 0.3256, 0.7254], ["Si", 0.8004, 0.856, 0.7248], ["N", 0.6959, 0.7666, 0.862], ["Si", 0.0415, 0.3745, 0.8334], ["Si", 0.373, 0.861, 0.8614], ["Si", 0.2124, 0.2657, 0.8486], ["Si", 0.7123, 0.6426, 0.9483], ["N", 0.6314, 0.2632, 0.9575], ["Si", 0.607, 0.9892, 0.751], ["N", 0.1507, 0.4564, 0.6856], ["Si", 0.9953, 0.054, 0.8862], ["Si", 0.5181, 0.3178, 0.9442], ["Si", 0.8613, 0.7587, 0.7803], ["Si", 0.2894, 0.4515, 0.7054], ["Si", 0.6667, 0.3626, 0.6993], ["Si", 0.5601, 0.1888, 0.8886], ["N", 0.6541, 0.0322, 0.6783], ["Si", 0.1791, 0.6898, 0.9059], ["Si", 0.1666, 0.5071, 0.9473], ["Si", 0.5317, 0.3823, 0.8705], ["Si", 0.9986, 0.0, 0.6914], ["N", 0.9783, 0.9397, 0.7825], ["Si", 0.0099, 0.1673, 0.6436], ["N", 0.5539, 0.0684, 0.6323], ["N", 0.7038, 0.7866, 0.963], ["N", 0.9718, 0.4368, 0.7634], ["N", 0.1775, 0.8381, 0.9601], ["Si", 0.5817, 0.5492, 0.7463], ["N", 0.0336, 0.5359, 0.96], ["N", 0.5704, 0.0666, 0.7244], ["Si", 0.7305, 0.0778, 0.7097], ["Si", 0.3849, 0.4947, 0.8002], ["N", 0.6472, 0.3695, 0.6327], ["N", 0.9614, 0.0424, 0.9596], ["N", 0.7901, 0.0179, 0.8121], ["Si", 0.2722, 0.1002, 0.8796], ["Si", 0.6781, 0.9947, 0.8898], ["N", 0.4545, 0.5565, 0.723], ["N", 0.7051, 0.9032, 0.9153], ["N", 0.6338, 0.6002, 0.6722], ["N", 0.762, 0.6817, 0.8084], ["N", 0.5234, 0.4795, 0.7807], ["N", 0.3556, 0.2763, 0.8683], ["N", 0.3189, 0.6593, 0.9605], ["Si", 0.6655, 0.0491, 0.7987], ["Si", 0.6384, 0.5196, 0.6407], ["N", 0.8562, 0.1536, 0.6323], ["N", 0.1251, 0.0869, 0.8612], ["N", 0.877, 0.235, 0.7183], ["N", 0.6781, 0.8639, 0.6365], ["N", 0.4418, 0.9764, 0.9536], ["Si", 0.1835, 0.0178, 0.6463], ["N", 0.5646, 0.4825, 0.9584], ["N", 0.3613, 0.8673, 0.8249], ["N", 0.0656, 0.1893, 0.9083], ["Si", 0.5078, 0.0408, 0.691], ["N", 0.171, 0.3425, 0.6344], ["N", 0.2413, 0.7012, 0.7733], ["N", 0.8909, 0.6669, 0.8607], ["N", 0.3966, 0.0404, 0.8642], ["N", 0.8644, 0.6614, 0.9626], ["Si", 0.689, 0.0269, 0.644], ["N", 0.5437, 0.2117, 0.6818], ["Si", 0.1341, 0.7618, 0.764], ["N", 0.0065, 0.4933, 0.6401], ["N", 0.7862, 0.6765, 0.632], ["Si", 0.0689, 0.194, 0.9422], ["Si", 0.648, 0.5038, 0.808], ["Si", 0.5323, 0.2073, 0.645], ["Si", 0.161, 0.4972, 0.6497], ["Si", 0.3378, 0.3488, 0.6453], ["N", 0.5369, 0.8809, 0.8676], ["N", 0.4253, 0.6533, 0.8152], ["N", 0.7535, 0.4225, 0.8062], ["N", 0.3568, 0.0949, 0.8021], ["N", 0.1679, 0.5268, 0.9113], ["N", 0.0112, 0.1553, 0.6796], ["N", 0.731, 0.069, 0.9614], ["N", 0.7413, 0.6528, 0.9122], ["Si", 0.6193, 0.1112, 0.9449], ["Si", 0.9505, 0.0784, 0.7959], ["N", 0.288, 0.6682, 0.6402], ["N", 0.1701, 0.403, 0.8565], ["N", 0.8418, 0.0613, 0.8729], ["Si", 0.2905, 0.0188, 0.9434], ["N", 0.981, 0.984, 0.7274], ["Si", 0.7181, 0.2929, 0.8328], ["Si", 0.5204, 0.4984, 0.6961], ["Si", 0.2458, 0.7872, 0.6562], ["N", 0.9892, 0.1951, 0.7687], ["N", 0.1431, 0.987, 0.6827], ["N", 0.4737, 0.4777, 0.628], ["N", 0.146, 0.3497, 0.9593], ["N", 0.254, 0.0164, 0.9098], ["Si", 0.8862, 0.2585, 0.7556], ["Si", 0.9145, 0.7185, 0.8943], ["Si", 0.7802, 0.9514, 0.949], ["N", 0.5296, 0.9051, 0.7809], ["N", 0.4236, 0.5841, 0.8787], ["Si", 0.1806, 0.8703, 0.7004], ["N", 0.5933, 0.4324, 0.7206], ["N", 0.8308, 0.8579, 0.687], ["N", 0.8652, 0.2839, 0.84], ["N", 0.7075, 0.9391, 0.7308], ["Si", 0.3156, 0.8, 0.9465], ["N", 0.2428, 0.7038, 0.8726], ["Si", 0.867, 0.1274, 0.8409], ["Si", 0.752, 0.7987, 0.8973], ["Si", 0.4293, 0.046, 0.8263], ["N", 0.0496, 0.0416, 0.6325], ["Si", 0.9203, 0.5065, 0.7924], ["N", 0.2469, 0.4509, 0.776], ["Si", 0.0103, 0.6727, 0.9496], ["Si", 0.3905, 0.7761, 0.7995], ["N", 0.6318, 0.3034, 0.8611], ["N", 0.361, 0.3876, 0.6809], ["Si", 0.0341, 0.2899, 0.7014], ["N", 0.2021, 0.8818, 0.6333], ["N", 0.6076, 0.1236, 0.8219], ["N", 0.0603, 0.5087, 0.8121], ["N", 0.3492, 0.1811, 0.9583]]}, "structure_after_r2scan": {"lattice_angstrom": [[9.567, 5.524, 0.0], [-9.567, 5.524, 0.0], [0.0, 0.0, 47.293]], "sites_fractional": [["Ga", 0.9997, 0.5061, 0.5973], ["Ga", 0.1732, 0.842, 0.5937], ["Ga", 0.0061, 0.0061, 0.5926], ["Ga", 0.1712, 0.3424, 0.5913], ["Ga", 0.3338, 0.677, 0.5975], ["Ga", 0.3399, 0.1756, 0.5919], ["Ga", 0.4964, 0.5039, 0.5892], ["Ga", 0.6701, 0.8369, 0.5956], ["Ga", 0.5078, 0.0143, 0.5935], ["Ga", 0.672, 0.3454, 0.5926], ["Ga", 0.8352, 0.6796, 0.5935], ["Ga", 0.8406, 0.1732, 0.5926], ["N", 0.1667, 0.6712, 0.5816], ["N", 0.3395, 0.009, 0.5793], ["N", 0.1733, 0.1763, 0.5789], ["N", 0.3319, 0.5128, 0.5794], ["N", 0.5015, 0.8404, 0.5821], ["N", 0.5029, 0.3376, 0.5775], ["N", 0.6656, 0.6731, 0.5786], ["N", 0.8372, 0.0025, 0.5793], ["N", 0.6768, 0.1796, 0.5791], ["N", 0.8404, 0.512, 0.581], ["N", 0.0056, 0.8401, 0.5799], ["N", 0.0042, 0.3438, 0.5803], ["Ga", 0.1665, 0.6665, 0.5396], ["Ga", 0.3344, 0.0011, 0.5382], ["Ga", 0.1676, 0.1676, 0.5378], ["Ga", 0.3327, 0.5025, 0.5381], ["Ga", 0.4999, 0.8334, 0.5397], ["Ga", 0.5003, 0.3329, 0.5372], ["Ga", 0.6673, 0.6687, 0.538], ["Ga", 0.8332, 0.9994, 0.5385], ["Ga", 0.668, 0.1684, 0.5382], ["Ga", 0.8352, 0.5018, 0.5391], ["Ga", 0.0007, 0.8339, 0.5385], ["Ga", 0.9999, 0.3351, 0.5386], ["N", 0.0, 0.5, 0.5248], ["N", 0.1667, 0.8333, 0.5248], ["N", 0.0, 0.0, 0.5248], ["N", 0.1667, 0.3333, 0.5248], ["N", 0.3333, 0.6667, 0.5248], ["N", 0.3333, 0.1667, 0.5248], ["N", 0.5, 0.5, 0.5248], ["N", 0.6667, 0.8333, 0.5248], ["N", 0.5, 0.0, 0.5248], ["N", 0.6667, 0.3333, 0.5248], ["N", 0.8333, 0.6667, 0.5248], ["N", 0.8333, 0.1667, 0.5248], ["Ga", 0.0, 0.5, 0.4834], ["Ga", 0.1667, 0.8333, 0.4834], ["Ga", 0.0, 0.0, 0.4834], ["Ga", 0.1667, 0.3333, 0.4834], ["Ga", 0.3333, 0.6667, 0.4834], ["Ga", 0.3333, 0.1667, 0.4834], ["Ga", 0.5, 0.5, 0.4834], ["Ga", 0.6667, 0.8333, 0.4834], ["Ga", 0.5, 0.0, 0.4834], ["Ga", 0.6667, 0.3333, 0.4834], ["Ga", 0.8333, 0.6667, 0.4834], ["Ga", 0.8333, 0.1667, 0.4834], ["N", 0.1667, 0.6667, 0.4699], ["N", 0.3333, 1.0, 0.4699], ["N", 0.1667, 0.1667, 0.4699], ["N", 0.3333, 0.5, 0.4699], ["N", 0.5, 0.8333, 0.4699], ["N", 0.5, 0.3333, 0.4699], ["N", 0.6667, 0.6667, 0.4699], ["N", 0.8333, 1.0, 0.4699], ["N", 0.6667, 0.1667, 0.4699], ["N", 0.8333, 0.5, 0.4699], ["N", 0.0, 0.8333, 0.4699], ["N", 1.0, 0.3333, 0.4699], ["Ga", 0.1667, 0.6667, 0.4285], ["Ga", 0.3333, 1.0, 0.4285], ["Ga", 0.1667, 0.1667, 0.4285], ["Ga", 0.3333, 0.5, 0.4285], ["Ga", 0.5, 0.8333, 0.4285], ["Ga", 0.5, 0.3333, 0.4285], ["Ga", 0.6667, 0.6667, 0.4285], ["Ga", 0.8333, 1.0, 0.4285], ["Ga", 0.6667, 0.1667, 0.4285], ["Ga", 0.8333, 0.5, 0.4285], ["Ga", 0.0, 0.8333, 0.4285], ["Ga", 1.0, 0.3333, 0.4285], ["N", 0.0, 0.5, 0.415], ["N", 0.1667, 0.8333, 0.415], ["N", 0.0, 0.0, 0.415], ["N", 0.1667, 0.3333, 0.415], ["N", 0.3333, 0.6667, 0.415], ["N", 0.3333, 0.1667, 0.415], ["N", 0.5, 0.5, 0.415], ["N", 0.6667, 0.8333, 0.415], ["N", 0.5, 0.0, 0.415], ["N", 0.6667, 0.3333, 0.415], ["N", 0.8333, 0.6667, 0.415], ["N", 0.8333, 0.1667, 0.415], ["Ga", 0.0, 0.5, 0.3736], ["Ga", 0.1667, 0.8333, 0.3736], ["Ga", 0.0, 0.0, 0.3736], ["Ga", 0.1667, 0.3333, 0.3736], ["Ga", 0.3333, 0.6667, 0.3736], ["Ga", 0.3333, 0.1667, 0.3736], ["Ga", 0.5, 0.5, 0.3736], ["Ga", 0.6667, 0.8333, 0.3736], ["Ga", 0.5, 0.0, 0.3736], ["Ga", 0.6667, 0.3333, 0.3736], ["Ga", 0.8333, 0.6667, 0.3736], ["Ga", 0.8333, 0.1667, 0.3736], ["N", 0.1667, 0.6667, 0.3601], ["N", 0.3333, 1.0, 0.3601], ["N", 0.1667, 0.1667, 0.3601], ["N", 0.3333, 0.5, 0.3601], ["N", 0.5, 0.8333, 0.3601], ["N", 0.5, 0.3333, 0.3601], ["N", 0.6667, 0.6667, 0.3601], ["N", 0.8333, 1.0, 0.3601], ["N", 0.6667, 0.1667, 0.3601], ["N", 0.8333, 0.5, 0.3601], ["N", 0.0, 0.8333, 0.3601], ["N", 1.0, 0.3333, 0.3601], ["H", 0.3333, 1.0, 0.3385], ["H", 0.1667, 0.1667, 0.3385], ["H", 0.3333, 0.5, 0.3385], ["H", 0.5, 0.8333, 0.3385], ["H", 0.6667, 0.6667, 0.3385], ["H", 0.6667, 0.1667, 0.3385], ["H", 0.8333, 0.5, 0.3385], ["H", 0.0, 0.8333, 0.3385], ["H", 1.0, 0.3333, 0.3385], ["Ga", 0.9978, 0.4933, 0.9998], ["Ga", 0.1666, 0.8303, 0.0019], ["Ga", 0.9922, 0.9971, 0.9986], ["Ga", 0.1622, 0.329, 0.9995], ["Ga", 0.3311, 0.6578, 0.0005], ["Ga", 0.3336, 0.1658, 0.9991], ["Ga", 0.5053, 0.4887, 0.9976], ["Ga", 0.6642, 0.8141, 0.001], ["Ga", 0.4924, 0.9902, 0.9999], ["Ga", 0.6629, 0.3186, 0.9976], ["Ga", 0.8365, 0.6593, 0.0023], ["Ga", 0.8174, 0.1462, 0.9985], ["N", 0.1653, 0.6621, 0.0149], ["N", 0.332, 0.9977, 0.0138], ["N", 0.1639, 0.1621, 0.0123], ["N", 0.3361, 0.4918, 0.0124], ["N", 0.4993, 0.8263, 0.0126], ["N", 0.5008, 0.3249, 0.0135], ["N", 0.6648, 0.6509, 0.0151], ["N", 0.8257, 0.9884, 0.0146], ["N", 0.659, 0.1549, 0.0138], ["N", 0.8287, 0.4861, 0.0135], ["N", 0.0005, 0.8343, 0.0137], ["N", 0.9895, 0.3206, 0.0125], ["Ga", 0.1663, 0.666, 0.0554], ["Ga", 0.3337, 0.0006, 0.055], ["Ga", 0.1663, 0.166, 0.0541], ["Ga", 0.3345, 0.4986, 0.0542], ["Ga", 0.5002, 0.833, 0.0545], ["Ga", 0.5008, 0.3329, 0.0544], ["Ga", 0.6658, 0.6641, 0.0555], ["Ga", 0.8327, 0.9992, 0.055], ["Ga", 0.6661, 0.1659, 0.0547], ["Ga", 0.8322, 0.497, 0.0546], ["Ga", 0.0001, 0.8346, 0.0549], ["Ga", 0.9979, 0.3313, 0.0541], ["N", 0.0, 0.5, 0.0685], ["N", 0.1667, 0.8333, 0.0685], ["N", 0.0, 0.0, 0.0685], ["N", 0.1667, 0.3333, 0.0685], ["N", 0.3333, 0.6667, 0.0685], ["N", 0.3333, 0.1667, 0.0685], ["N", 0.5, 0.5, 0.0685], ["N", 0.6667, 0.8333, 0.0685], ["N", 0.5, 0.0, 0.0685], ["N", 0.6667, 0.3333, 0.0685], ["N", 0.8333, 0.6667, 0.0685], ["N", 0.8333, 0.1667, 0.0685], ["Ga", 0.0, 0.5, 0.1098], ["Ga", 0.1667, 0.8333, 0.1098], ["Ga", 0.0, 0.0, 0.1098], ["Ga", 0.1667, 0.3333, 0.1098], ["Ga", 0.3333, 0.6667, 0.1098], ["Ga", 0.3333, 0.1667, 0.1098], ["Ga", 0.5, 0.5, 0.1098], ["Ga", 0.6667, 0.8333, 0.1098], ["Ga", 0.5, 0.0, 0.1098], ["Ga", 0.6667, 0.3333, 0.1098], ["Ga", 0.8333, 0.6667, 0.1098], ["Ga", 0.8333, 0.1667, 0.1098], ["N", 0.1667, 0.6667, 0.1234], ["N", 0.3333, 1.0, 0.1234], ["N", 0.1667, 0.1667, 0.1234], ["N", 0.3333, 0.5, 0.1234], ["N", 0.5, 0.8333, 0.1234], ["N", 0.5, 0.3333, 0.1234], ["N", 0.6667, 0.6667, 0.1234], ["N", 0.8333, 1.0, 0.1234], ["N", 0.6667, 0.1667, 0.1234], ["N", 0.8333, 0.5, 0.1234], ["N", 0.0, 0.8333, 0.1234], ["N", 1.0, 0.3333, 0.1234], ["Ga", 0.1667, 0.6667, 0.1648], ["Ga", 0.3333, 1.0, 0.1648], ["Ga", 0.1667, 0.1667, 0.1648], ["Ga", 0.3333, 0.5, 0.1648], ["Ga", 0.5, 0.8333, 0.1648], ["Ga", 0.5, 0.3333, 0.1648], ["Ga", 0.6667, 0.6667, 0.1648], ["Ga", 0.8333, 1.0, 0.1648], ["Ga", 0.6667, 0.1667, 0.1648], ["Ga", 0.8333, 0.5, 0.1648], ["Ga", 0.0, 0.8333, 0.1648], ["Ga", 1.0, 0.3333, 0.1648], ["N", 0.0, 0.5, 0.1783], ["N", 0.1667, 0.8333, 0.1783], ["N", 0.0, 0.0, 0.1783], ["N", 0.1667, 0.3333, 0.1783], ["N", 0.3333, 0.6667, 0.1783], ["N", 0.3333, 0.1667, 0.1783], ["N", 0.5, 0.5, 0.1783], ["N", 0.6667, 0.8333, 0.1783], ["N", 0.5, 0.0, 0.1783], ["N", 0.6667, 0.3333, 0.1783], ["N", 0.8333, 0.6667, 0.1783], ["N", 0.8333, 0.1667, 0.1783], ["Ga", 0.0, 0.5, 0.2197], ["Ga", 0.1667, 0.8333, 0.2197], ["Ga", 0.0, 0.0, 0.2197], ["Ga", 0.1667, 0.3333, 0.2197], ["Ga", 0.3333, 0.6667, 0.2197], ["Ga", 0.3333, 0.1667, 0.2197], ["Ga", 0.5, 0.5, 0.2197], ["Ga", 0.6667, 0.8333, 0.2197], ["Ga", 0.5, 0.0, 0.2197], ["Ga", 0.6667, 0.3333, 0.2197], ["Ga", 0.8333, 0.6667, 0.2197], ["Ga", 0.8333, 0.1667, 0.2197], ["N", 0.1667, 0.6667, 0.2332], ["N", 0.3333, 1.0, 0.2332], ["N", 0.1667, 0.1667, 0.2332], ["N", 0.3333, 0.5, 0.2332], ["N", 0.5, 0.8333, 0.2332], ["N", 0.5, 0.3333, 0.2332], ["N", 0.6667, 0.6667, 0.2332], ["N", 0.8333, 1.0, 0.2332], ["N", 0.6667, 0.1667, 0.2332], ["N", 0.8333, 0.5, 0.2332], ["N", 0.0, 0.8333, 0.2332], ["N", 1.0, 0.3333, 0.2332], ["H", 0.3333, 1.0, 0.2548], ["H", 0.1667, 0.1667, 0.2548], ["H", 0.3333, 0.5, 0.2548], ["H", 0.5, 0.8333, 0.2548], ["H", 0.6667, 0.6667, 0.2548], ["H", 0.6667, 0.1667, 0.2548], ["H", 0.8333, 0.5, 0.2548], ["H", 0.0, 0.8333, 0.2548], ["H", 1.0, 0.3333, 0.2548], ["N", 0.9757, 0.6751, 0.7782], ["N", 0.9273, 0.8761, 0.8939], ["N", 0.3466, 0.1804, 0.6372], ["Si", 0.7557, 0.6654, 0.8451], ["Si", 0.7395, 0.7651, 0.6567], ["N", 0.5362, 0.306, 0.9065], ["Si", 0.3204, 0.206, 0.7944], ["N", 0.038, 0.1973, 0.825], ["N", 0.3444, 0.9036, 0.6848], ["Si", 0.1433, 0.5158, 0.7799], ["N", 0.1035, 0.7065, 0.681], ["N", 0.8301, 0.4586, 0.6894], ["N", 0.2244, 0.1693, 0.7639], ["N", 0.1629, 0.8823, 0.7392], ["N", 0.7296, 0.1403, 0.7686], ["N", 0.751, 0.7105, 0.7489], ["N", 0.6002, 0.4985, 0.8419], ["Si", 0.9668, 0.55, 0.6701], ["Si", 0.5194, 0.7105, 0.8558], ["Si", 0.2573, 0.5397, 0.8801], ["Si", 0.0972, 0.9985, 0.753], ["Si", 0.1643, 0.2856, 0.7595], ["N", 0.0216, 0.6789, 0.9134], ["N", 0.6286, 0.0988, 0.9065], ["N", 0.3175, 0.3258, 0.8158], ["N", 0.1658, 0.3243, 0.7256], ["Si", 0.8041, 0.8528, 0.7247], ["N", 0.6918, 0.7604, 0.8606], ["Si", 0.0429, 0.3697, 0.8332], ["Si", 0.373, 0.8568, 0.8614], ["Si", 0.2132, 0.2619, 0.8482], ["Si", 0.7083, 0.6366, 0.9483], ["N", 0.6288, 0.2575, 0.9574], ["Si", 0.6097, 0.9843, 0.7509], ["N", 0.1551, 0.453, 0.6854], ["Si", 0.9937, 0.0485, 0.8854], ["Si", 0.5166, 0.3129, 0.9438], ["Si", 0.8653, 0.7547, 0.78], ["Si", 0.2923, 0.4477, 0.7053], ["Si", 0.6708, 0.3603, 0.6995], ["Si", 0.5577, 0.1803, 0.8881], ["N", 0.6572, 0.0302, 0.6782], ["Si", 0.1765, 0.6842, 0.9057], ["Si", 0.1635, 0.5012, 0.9471], ["Si", 0.5327, 0.3745, 0.87], ["Si", 0.0014, 0.9973, 0.6912], ["N", 0.9823, 0.9362, 0.7824], ["Si", 0.0137, 0.1648, 0.6436], ["N", 0.5568, 0.0663, 0.6325], ["N", 0.7002, 0.7816, 0.9627], ["N", 0.9745, 0.4325, 0.7633], ["N", 0.1763, 0.835, 0.96], ["Si", 0.5854, 0.5475, 0.7462], ["N", 0.0316, 0.5326, 0.9602], ["N", 0.5731, 0.0612, 0.7244], ["Si", 0.734, 0.0725, 0.7095], ["Si", 0.3886, 0.4905, 0.8003], ["N", 0.6499, 0.3673, 0.6328], ["N", 0.9606, 0.0339, 0.9595], ["N", 0.7934, 0.0133, 0.8119], ["Si", 0.2719, 0.0959, 0.8793], ["Si", 0.6755, 0.9876, 0.8893], ["N", 0.4571, 0.5531, 0.7228], ["N", 0.7053, 0.896, 0.9148], ["N", 0.6373, 0.5969, 0.6724], ["N", 0.7654, 0.6768, 0.8081], ["N", 0.5269, 0.4779, 0.7806], ["N", 0.3563, 0.2721, 0.8679], ["N", 0.3135, 0.6532, 0.9606], ["Si", 0.668, 0.0438, 0.7986], ["Si", 0.641, 0.5171, 0.6407], ["N", 0.8598, 0.1513, 0.6324], ["N", 0.1252, 0.0828, 0.8611], ["N", 0.8801, 0.2295, 0.7184], ["N", 0.6808, 0.8612, 0.6365], ["N", 0.4396, 0.972, 0.9534], ["Si", 0.1868, 0.0153, 0.6463], ["N", 0.5626, 0.4776, 0.9582], ["N", 0.3616, 0.8622, 0.825], ["N", 0.0628, 0.1768, 0.9088], ["Si", 0.5117, 0.0391, 0.691], ["N", 0.1743, 0.3399, 0.6344], ["N", 0.245, 0.6981, 0.7739], ["N", 0.8882, 0.663, 0.861], ["N", 0.3977, 0.0364, 0.8643], ["N", 0.8621, 0.6588, 0.9626], ["Si", 0.6923, 0.0245, 0.644], ["N", 0.5488, 0.21, 0.6819], ["Si", 0.1383, 0.7594, 0.7641], ["N", 0.0098, 0.4909, 0.6401], ["N", 0.7893, 0.674, 0.6322], ["Si", 0.0648, 0.1878, 0.9426], ["Si", 0.651, 0.4986, 0.8074], ["Si", 0.5354, 0.205, 0.6451], ["Si", 0.1646, 0.495, 0.6496], ["Si", 0.3406, 0.3457, 0.6453], ["N", 0.5355, 0.8742, 0.8672], ["N", 0.431, 0.6513, 0.8165], ["N", 0.756, 0.4175, 0.806], ["N", 0.3551, 0.0876, 0.8022], ["N", 0.1673, 0.5221, 0.9111], ["N", 0.0161, 0.1535, 0.6796], ["N", 0.7327, 0.0662, 0.9608], ["N", 0.7407, 0.649, 0.9122], ["Si", 0.6179, 0.1054, 0.9446], ["Si", 0.9544, 0.0748, 0.7959], ["N", 0.291, 0.6659, 0.64], ["N", 0.1713, 0.3991, 0.8566], ["N", 0.841, 0.0558, 0.8728], ["Si", 0.2924, 0.0143, 0.9434], ["N", 0.984, 0.9806, 0.7272], ["Si", 0.7196, 0.2869, 0.8325], ["Si", 0.5233, 0.4942, 0.6961], ["Si", 0.2494, 0.7852, 0.656], ["N", 0.9936, 0.1922, 0.7689], ["N", 0.1456, 0.9839, 0.6826], ["N", 0.4762, 0.4756, 0.6282], ["N", 0.1436, 0.3439, 0.9592], ["N", 0.2543, 0.014, 0.9098], ["Si", 0.8895, 0.2538, 0.7555], ["Si", 0.9097, 0.7095, 0.8951], ["Si", 0.7809, 0.9476, 0.9487], ["N", 0.5323, 0.8994, 0.7809], ["N", 0.4243, 0.5826, 0.8781], ["Si", 0.1839, 0.868, 0.7002], ["N", 0.5971, 0.4299, 0.721], ["N", 0.8329, 0.8557, 0.687], ["N", 0.8666, 0.2787, 0.8397], ["N", 0.709, 0.9332, 0.7308], ["Si", 0.3127, 0.7945, 0.9462], ["N", 0.2425, 0.6998, 0.8727], ["Si", 0.8677, 0.1225, 0.8407], ["Si", 0.7443, 0.7889, 0.8958], ["Si", 0.4306, 0.0408, 0.8261], ["N", 0.0524, 0.0383, 0.6326], ["Si", 0.923, 0.5024, 0.7922], ["N", 0.2507, 0.4483, 0.7763], ["Si", 0.01, 0.671, 0.9498], ["Si", 0.3929, 0.7727, 0.7996], ["N", 0.6334, 0.297, 0.8609], ["N", 0.3641, 0.3835, 0.6808], ["Si", 0.0371, 0.2866, 0.7014], ["N", 0.2053, 0.8797, 0.6332], ["N", 0.6086, 0.1179, 0.8217], ["N", 0.0622, 0.5039, 0.8121], ["N", 0.3498, 0.1768, 0.9582]]}, "definitions": "The barrier for holes is the channel's valence edge less the insulator's, and that for electrons is the insulator's conduction edge less the channel's. By our own rule, the glass's valence edge passes over one filled level for every 20 anions, which in oxides usually puts it 0.2 to 0.7 eV under the highest, and with nitrogen can put it further. Its conduction edge passes over up to as many empty levels that are spread over fewer than ten atoms.", "run_times": ["r²SCAN and HSE06 on the channel's crystal (4 atoms): 11 s on 16 vCPUs (Intel Xeon).", "melt, quench and vibrations of the glass with PET-MAD, 6 runs (133 atoms): 1,193 to 2,616 s each on 4 vCPUs (AMD EPYC, Intel Xeon).", "r²SCAN relaxation of the glass in the DFT code, 4 runs (133 atoms): 79 to 290 s each on 16 vCPUs (AMD EPYC, Intel Xeon).", "levels of the glass in the DFT code, once with HSE06 and twice with dielectric-dependent PBE0, 4 runs (133 atoms): 159 to 554 s each on 16 vCPUs (AMD EPYC).", "r²SCAN relaxation of the glass in the DFT code, with no result, 2 runs: 426 to 489 s each on 16 vCPUs (AMD EPYC, Intel Xeon).", "melt and quench of the insulator on the channel with PET-MAD, 10 runs (314 atoms): 800 to 1,929 s each on 16 vCPUs (AMD EPYC, Intel Xeon).", "r²SCAN relaxation of the stack in the DFT code, 10 runs (404 atoms): 319 to 2,938 s each on 16 vCPUs (AMD EPYC, Intel Xeon)."]}